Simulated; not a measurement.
{"formula": "PbGe2I6", "space_group": "R-3m", "property": "orbital make-up of the electronic states", "method": {"name": "r²SCAN+rVV10, with Löwdin's projections of the states", "program": "our DFT code", "known_error": "In our tests on 61 crystals, our DFT code and VASP agreed within 0.05 eV on a centre and 1 point on a share nine times in ten, but another choice of orbitals often changes a share by 10 to 60% of itself, and typically moves a centre by 0.1 eV, or by 0.3 for an early metal's d and 0.7 for a metal's p."}, "notes": ["Our DFT code projects the states on free atoms' orbitals, made orthogonal by Löwdin's method, and our own script averages over energy, so counts and shares are approximate.", "A shell's centre is the mean energy of the middle 80% of its filled states, over all its element's atoms, and its marks are the means around their 10% and 90% points. Its count includes its share of the bonds, so a formally empty shell has one too.", "Energies are from the valence-band top, and states are counted down to −17 eV. A shell may have gaps between its marks, so its centre is a mean and needn't be a level. Weight in a distant band can pull a mark far out, and the centre too.", "The shares of the highest filled and the lowest empty state are means over any states that are degenerate with them. Those within 0.3 eV can differ, since a flatter band nearby can outweigh that state.", "The rest of the states lies in shells that aren't named, such as most elements' outer s, or in no orbital, as between the atoms.", "These states are calculated without spin–orbit coupling, which would split I 5p and Pb 6p.", "The remaining notes are on the crystal's structure and ground state.", "Without spin–orbit coupling, the gap in r²SCAN+rVV10 of a halide of Tl or Pb is typically about 10% too narrow.", "With spin–orbit coupling a gap in r²SCAN+rVV10 is usually too narrow, so it needn't be nearer the real one than the gap without."], "values": {"filled_shells": {"Pb 6s": {"electrons_per_atom": 2.0, "centre_eV": -7.08, "lower_mark_eV": -8.9, "upper_mark_eV": -1.0}, "Pb 6p": {"electrons_per_atom": 1.6, "centre_eV": null, "lower_mark_eV": null, "upper_mark_eV": -1.6}, "Ge 4s": {"electrons_per_atom": 2.0, "centre_eV": -6.47, "lower_mark_eV": -9.2, "upper_mark_eV": -0.4}, "Ge 4p": {"electrons_per_atom": 1.9, "centre_eV": null, "lower_mark_eV": null, "upper_mark_eV": -1.8}, "I 5p": {"electrons_per_atom": 5.2, "centre_eV": -1.89, "lower_mark_eV": -3.9, "upper_mark_eV": -0.6}}, "shares_within_0.3_eV_of_the_valence_band_top_percent": {"I 5p": 79, "Ge 4s": 16, "Pb 6s": 3, "Ge 4p": 1, "the rest": 1}, "shares_within_0.3_eV_of_the_conduction_band_bottom_percent": {"Ge 4p": 75, "I 5p": 11, "the rest": 13}, "shares_of_the_highest_filled_state_percent": {"I 5p": 78, "Ge 4s": 12, "Pb 6s": 8, "the rest": 2}, "shares_of_the_lowest_empty_state_percent": {"Ge 4p": 78, "I 5p": 5, "Pb 6p": 1, "the rest": 16}}, "structure": {"cell": {"a": 4.314, "c": 62.981}, "sites": [["Pb", "3a", 0, 0, 0], ["Ge", "6c", 0, 0, 0.4461], ["I", "6c", 0, 0, 0.0857], ["I", "6c", 0, 0, 0.1934], ["I", "6c", 0, 0, 0.3013]], "relaxed_in": "r²SCAN+rVV10", "starting_structure": "a calculated one, made by putting other elements into a structure from the Materials Project or the Crystallography Open Database and relaxing it with the learned potential PET-OMat"}, "ground_state": {"method": "r²SCAN+rVV10", "program": "our DFT code", "energy_above_hull_meV_per_atom": 12, "magnetic_order": "none"}, "notes_on_the_results": {"notes": ["Part of Pb 6p lies far down, among the s bands, which pull its lower mark down to −12.0 eV, and can pull its centre too, which comes out at −3.64 eV, so neither is given as a value.", "Part of Ge 4p lies far down, among the s bands, which pull its lower mark down to −10.8 eV, and can pull its centre too, which comes out at −3.54 eV, so neither is given as a value."]}, "run_times": {"this_property": ["Our DFT code, r²SCAN+rVV10 single point with density of states (9 atoms, 7×7×7 k-mesh, 15×15×15 k-mesh for the density of states): 47 s on 16 vCPUs (AMD EPYC)."]}}